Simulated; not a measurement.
{"formula": "CsScMo2O8", "space_group": "P-3m1", "property": "point defect", "of": {"defect": "Ba on Cs's site"}, "method": {"name": "HSE06 supercell at one k-point, with the atoms held where r²SCAN left them after a search in PBEsol, and corrected for its size", "program": "VASP 6.6.1, with our DFT code for the band gap and the permittivities, and pydefect 0.10.1 for the correction"}, "notes": ["Charges from +1 to −1 were calculated, in a supercell of 48 atoms whose images lie 10.0 Å apart. There, at one mean-value k-point, away from Γ, VASP relaxed 13 defect structures with PBEsol, and then, with r²SCAN, the best at each charge that the defect held. A relaxation stops, often at its first step in the second functional, once it is predicted to gain under 4 meV more in the first or 8 meV in the second, and that gain is counted. One that runs out of steps may have up to 50 meV left. The size correction (after Kumagai and Oba) uses a static permittivity of 5.5 to 8.4 by axis.", "Only the nearest neighbours are listed, so longer bonds may be left out.", "In such a compound of Mo, HSE06's gap may be too wide as well as too narrow, and the levels' depths err with it.", "The remaining notes are on the crystal's structure and ground state.", "In a wide-gap oxide of Ti, V, Nb, Ta, Mo or W, the gap in r²SCAN is typically 0 to 15% below the measured edge of absorption, by our tests."], "caution": "Some of these results are doubtful; see the notes after them.", "structure": {"cell": {"a": 5.837, "c": 8.083}, "sites": [["Cs", "1a", 0, 0, 0], ["Sc", "1b", 0, 0, 0.5], ["Mo", "2d", "1/3", "2/3", 0.2777], ["O", "2d", "1/3", "2/3", 0.0646], ["O", "6i", 0.1662, 0.8338, 0.3464]], "relaxed_in": "r²SCAN", "starting_structure": "a calculated one from the Materials Cloud three-dimensional crystals database, as copied in the data set Massive Atomic Diversity"}, "values": {"host_band_gap_eV": 5.21, "stable_charges": [1, 0], "further_charges_may_be_stable": true, "transition_levels": [{"charges": "+1/0", "above_valence_band_eV": null, "below_conduction_band_eV": null}]}, "ground_state": {"method": "r²SCAN", "program": "our DFT code", "energy_above_hull_meV_per_atom": 0, "magnetic_order": "none"}, "notes_on_the_results": {"notes": ["VASP then ran HSE06 on two of the defect's structures and on the perfect cell, with the atoms held. Those are the states that were stable in r²SCAN or might become so, and the hybrid hasn't tested any other charge. The valence-band top is the perfect cell's highest level, moved by r²SCAN's step from its k-point to the true top, and the gap of 5.2 eV is HSE06's by our DFT code.", "As the Fermi level rises through the gap, the defect's charge goes from +1 to 0. (+1/0) isn't settled: at a charge of 0, the study in r²SCAN, with self-interaction taken out, traps its electron, and the hybrid binds it less than that study does, and by under 0.6 eV if at all, on a structure from that study. It isn't known whether the defect can turn negative.", "Counting from the valence-band top, the study from r²SCAN's energies, in the same gap, has (+1/0) at 3.89 eV. That study's energy at a charge of 0 isn't plain r²SCAN's, whose self-interaction tends to spread a carrier. The trapped electron's energy is taken from its orbital, as calculated in the same structure without that carrier.", "At a charge of +1, it has 10 O at 2.90 to 3.52 Å, where Cs had 12 O at 3.27 to 3.41 Å (of which 2 O are now 3.68 to 3.77 Å away), and lies 0.4 Å off the site.", "With self-interaction taken out, the study in r²SCAN traps an electron 1.31 eV from the conduction-band bottom, at a charge of 0. Methods can differ by half an eV or more on such a carrier, even on one structure.", "At a charge of −1 the extra electrons spread widely from each of the search's usual starting structures that settled in PBEsol, whose conduction band lies too low. So four distorted starting structures were relaxed again at a k-point where that band lies 0.06 eV higher. None gave a settled structure with those electrons localised in the gap. A DX centre isn't ruled out.", "These further numbers aren't settled. A state at a charge of 0 isn't counted, since a carrier is bound less than in r²SCAN with its self-interaction taken out. If it is counted, then by HSE06's own states, at +1 and 0, (+1/0) lies 0.56 eV below the conduction-band bottom.", "No starting structure put a second electron into the first one's distortion, so a state with two may lie lower than any here, which would deepen its level or add one."], "on_the_method": {"known_error": "Twenty donors' levels were 0.13 eV from measured ones on average, but the eight deeper than 0.1 eV were 0.3 off and the worst 1.2."}}, "run_times": {"this_property": ["Our DFT code, r²SCAN single point (12 atoms, 48 k-points): 6 s on 4 vCPUs (AMD EPYC).", "Our DFT code, HSE06 single point (12 atoms, 36 k-points): 18 s on 16 vCPUs (AMD EPYC).", "Our DFT code, r²SCAN single point with band energies (12 atoms, 100 k-points, bands at 4 k-points): 7 s on 4 vCPUs (AMD EPYC).", "Our DFT code, r²SCAN DFPT Γ-point phonons, permittivity and Born charges with their ground state (12 atoms, 48 k-points, further k-points of its own for the field's response): 25 s on 16 vCPUs (AMD EPYC).", "pydefect, finite-size charge corrections, 25 runs: 2 to 5 s each on 4 vCPUs, summing to 77 s.", "Its runs, timed or not, include those on the perfect crystal, and the semilocal search for the defect's structures."]}}